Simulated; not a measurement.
{"formula": "Sc2RhGa", "space_group": "P4/mmm", "property": "relaxed structure and formation energy", "method": {"name": "r²SCAN", "program": "dft", "known_error": "On alloys and other crystals with few anions or none in our tests, it missed measured formation enthalpies by 0.05 eV per atom and volumes by 1.5% on average. Its competing phases and elements may have used any of our builds. Put on one zero, their energies agreed within 0.13 meV per atom in nine of ten, but about one magnetic run in fifty ended in another state."}, "notes": ["A learned potential took the relaxation's first steps, and DFT finished it. No distortion of lower symmetry was looked for, except any that an order of spins or orbitals brings, so the crystal may be unstable against one.", "The hull is built from a list of measured and predicted phases of these elements, in the same method. Most of those were relaxed by a learned potential and then loosely by DFT, which in a few left the potential's cell as it was.", "In our tests the cohesive energies of 22 transition metals missed by 0.4 eV per atom on average, and a compound carries its elements' errors in proportion.", "The states at the Fermi level are averaged over about 0.1 eV.", "The formation energy is relative to hcp Sc (ferromagnetic in r²SCAN, unlike the real metal; the moments lower that metal by about 40 meV per Sc atom), fcc Rh and α-Ga.", "Our list of phases has no other structure of this formula, so none was compared."], "structure": {"cell": {"a": 3.277, "c": 6.579}, "sites": [["Sc", "2g", 0, 0, 0.238], ["Rh", "1c", 0.5, 0.5, 0], ["Ga", "1d", 0.5, 0.5, 0.5]], "relaxed_in": "r²SCAN", "before_relaxation": {"source": "a calculated one, made by putting other elements into a structure from the Materials Project or the Crystallography Open Database and relaxing it with the learned potential PET-OMat", "space_group": "P4/mmm", "cell": {"a": 3.257, "c": 6.787}, "sites": [["Sc", "2g", 0, 0, 0.2378], ["Rh", "1c", 0.5, 0.5, 0], ["Ga", "1d", 0.5, 0.5, 0.5]]}}, "values": {"formation_energy_eV_per_atom": -0.855, "energy_above_hull_meV_per_atom": 24, "cohesive_energy_eV_per_atom": 4.94, "band_gap_eV": 0.0, "states_at_fermi_level_per_eV_per_atom": 0.53, "unenhanced_sommerfeld_coefficient_mJ_per_K2_per_mol_of_atoms": 1.25, "density_g_per_cm3": 6.17, "volume_Å3_per_atom": 17.66, "magnetic_order": "none", "dimensions_of_bonding": 3, "is_polar": false, "nearest_neighbours_Å": {"Sc–Rh": 2.8, "Sc–Ga": 2.89}, "neighbours": {"Sc": "4 Rh at 2.80 Å, 4 Ga at 2.89 Å and 6 Sc (1 at 3.13, 4 at 3.28 and 1 at 3.45 Å)", "Rh": "8 Sc at 2.80 Å, 4 Rh at 3.28 Å and 2 Ga at 3.29 Å", "Ga": "8 Sc at 2.89 Å, 4 Ga at 3.28 Å and 2 Rh at 3.29 Å"}, "lowest_mixture_of_other_formulas": [{"formula": "ScGa", "space_group": "Cmcm", "share_of_atoms": 0.5, "formation_energy_eV_per_atom": -0.683, "structure_is_from": "the Materials Project"}, {"formula": "ScRh", "space_group": "Pm-3m", "share_of_atoms": 0.5, "formation_energy_eV_per_atom": -1.075, "structure_is_from": "the Materials Project"}], "energy_above_that_mixture_meV_per_atom": 24}, "notes_on_the_results": {"notes": ["The relaxed crystal is itself among the listed phases, one from Alexandria.", "No lower state came from starting with parallel or opposed spins."]}, "run_times": {"relaxation_and_ground_state": ["The learned potential PET-MAD, first guess at the structure, which DFT may not use (4 atoms): 15 s on 4 vCPUs (AMD EPYC).", "r²SCAN single point, 9 runs: from 4 s (4 atoms, 432 k-points, spin-polarised, light settings) to 10 s (4 atoms, 512 k-points, light settings) on 4 vCPUs, summing to 66 s.", "r²SCAN single point (8 atoms, 243 k-points, spin-polarised, light settings): 5 s on 16 vCPUs (AMD EPYC).", "r²SCAN single point (8 atoms, 216 k-points, spin-polarised, light settings): 3 s on one H100 GPU.", "r²SCAN relaxation, 2 runs (4 atoms, 5 steps): 9 s (512 k-points) and 44 s (2,744 k-points) on 4 vCPUs (Intel Xeon).", "r²SCAN single point with band energies (4 atoms, 576 k-points, bands at 269 k-points): 10 s on 4 vCPUs (Intel Xeon 6975P-C).", "Together these used 11 vCPU-minutes and 3 s of an H100."]}}